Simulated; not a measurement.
{"formula": "Sc2Hf3Fe2", "space_group": "C2/m", "property": "orbital make-up of the electronic states", "method": {"name": "r²SCAN, with Löwdin's projections of the states", "program": "our DFT code", "known_error": "In our tests on 61 crystals, our DFT code and VASP agreed within 0.05 eV on a centre and 1 point on a share nine times in ten, but another choice of orbitals often changes a share by 10 to 60% of itself, and typically moves a centre by 0.1 eV, or by 0.3 for an early metal's d and 0.7 for a metal's p."}, "notes": ["Our DFT code projects the states on free atoms' orbitals, made orthogonal by Löwdin's method, and our own script averages over energy, so counts and shares are approximate.", "A shell's centre is the mean energy of the middle 80% of its filled states, over all its element's atoms, and its marks are the means around their 10% and 90% points. Its count includes its share of the bonds, so a formally empty shell has one too.", "Energies are from the Fermi level, and states are counted down to −12 eV, or −17 for Sc 3d and Hf 5d. A shell may have gaps between its marks, so its centre is a mean and needn't be a level. Weight in a distant band can pull a mark far out, and the centre too.", "Densities of states are of both spins, and are converged to about 5%, except beside narrow peaks and in dips. Those at the Fermi level are averaged over about 0.1 eV, so beside a steep edge they take in its tail.", "The rest of the states lies in shells that aren't named, such as most elements' outer s, or in no orbital, as between the atoms. Most metals' empty p shells aren't projected on, so their neighbours' counts and shares take in part of that weight.", "The d shell of Sc is wide enough to take in part of the neighbours' states, so its weight in the filled states and at the Fermi level can be too high.", "These states are calculated without spin–orbit coupling, which would split Hf 5d.", "The remaining notes are on the crystal's structure and ground state.", "r²SCAN puts the magnetic metals Cr, Fe and Co too low in energy beside many of their compounds, so one that has been made can seem unstable, most of all where that element is among its competing phases.", "r²SCAN can give a metal moments that are too large, or that the real one lacks, and can choose the wrong order."], "structure": {"cell": {"a": 11.033, "b": 3.334, "c": 8.21, "beta": 116.68}, "sites": [["Sc", "4i", 0.3435, 0, 0.1897], ["Hf", "2a", 0, 0, 0], ["Hf", "4i", 0.1176, 0, 0.4377], ["Fe", "4i", 0.3259, 0, 0.7613]], "relaxed_in": "r²SCAN", "starting_structure": "a calculated one from the Alexandria database"}, "values": {"filled_shells": {"Sc 3d": {"electrons_per_atom": 1.8, "centre_eV": -1.43, "lower_mark_eV": -3.2, "upper_mark_eV": -0.2}, "Hf 5d": {"electrons_per_atom": 3.2, "centre_eV": -1.86, "lower_mark_eV": -3.4, "upper_mark_eV": -0.5}, "Fe 3d": {"electrons_per_atom": 7.0, "centre_eV": -1.81, "lower_mark_eV": -3.0, "upper_mark_eV": -0.8}}, "states_at_the_fermi_level_per_eV_per_atom": 0.8, "mean_states_per_eV_per_atom_in_ranges_from_the_fermi_level": {"−1.5 to 0 eV": 1.19, "−0.3 to 0 eV": 0.74, "0 to 0.3 eV": 1.05, "0 to 1.5 eV": 1.0}, "shares_at_the_fermi_level_percent": {"Hf 5d": 38, "Sc 3d": 31, "Fe 3d": 14, "the rest": 17}, "states_at_the_fermi_level_per_eV_per_atom_of_its_element": {"Sc 3d": 0.86, "Hf 5d": 0.71, "Fe 3d": 0.4}}, "ground_state": {"method": "r²SCAN", "program": "our DFT code", "energy_above_hull_meV_per_atom": 111, "magnetic_order": "antiferromagnetic"}, "notes_on_the_results": {"notes": ["Within 1.5 eV of the Fermi level the density of states, per eV and atom and averaged over about 0.1 eV, is highest (1.71) at −1.30 eV. Within 1.5 eV of the Fermi level it is lowest (0.65) at −0.45 eV."]}, "run_times": {"this_property": ["Our DFT code, r²SCAN single point with density of states (7 atoms, 12×12×12 k-mesh, 21×21×21 k-mesh for the density of states, spin-polarised): 10 min on 16 vCPUs (AMD EPYC)."]}}